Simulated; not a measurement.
{"formula": "Y3ScO6", "space_group": "Cmc2_1", "property": "electronic permittivity and Born charges", "method": {"name": "HSE06 perturbation theory, with the ions held, on the structure from r²SCAN", "program": "dft", "known_error": "In our tests of HSE06 on 19 crystals without moments, the electronic permittivity was typically 2% from the measured one, and at worst 35% too low."}, "notes": ["Those differ slightly, which adds to the error of any difference between the runs, and can by itself fail a check.", "The indices and the reflectance, at normal incidence, hold well below the gap and above the vibrations, and the polarisability is by Clausius and Mossotti's relation. A single permittivity is a mean over directions, and the single index and the reflectance follow from the mean electronic permittivity. The principal indices are listed lowest first, and the birefringence is their spread.", "Tensors have x along a and y in the plane of a and b, and a Born tensor is that of the atom at its site's listed position, with a row for each direction of the field. An element's sites are numbered in the structure's order.", "The structure's stability wasn't tested in HSE06.", "The remaining notes are on the crystal's structure and ground state.", "The gap in r²SCAN is typically 20 to 30% too narrow, by our tests."], "caution": "Some of these results are doubtful; see the notes after them.", "values": {"electronic_permittivity": 3.81, "refractive_index": 1.95, "principal_refractive_indices": [1.933, 1.939, 1.981], "birefringence": 0.048, "reflectance_below_the_gap": 0.104, "electronic_polarisability_Å3_per_formula_unit": 15.6, "electronic_permittivity_tensor": [[3.76, 0, 0], [0, 3.74, 0], [0, 0, 3.92]], "born_charges_e": [{"site": "Y1", "mean": 3.69, "tensor": [[3.5, 0, 0], [0, 3.76, -0.04], [0, 0.04, 3.8]]}, {"site": "Y2", "mean": 3.73, "tensor": [[3.86, 0.22, 0.3], [0.17, 3.64, -0.11], [0.16, 0.01, 3.7]]}, {"site": "Sc", "mean": 3.44, "tensor": [[2.92, 0, 0], [0, 3.22, -0.18], [0, -0.01, 4.17]]}, {"site": "O1", "mean": -2.48, "tensor": [[-2.09, 0, 0], [0, -2.38, -0.33], [0, -0.4, -2.98]]}, {"site": "O2", "mean": -2.42, "tensor": [[-2.24, 0, 0], [0, -2.5, -0.18], [0, -0.25, -2.53]]}, {"site": "O3", "mean": -2.39, "tensor": [[-2.37, 0.47, -0.14], [0.53, -2.48, -0.16], [-0.1, -0.15, -2.33]]}, {"site": "O4", "mean": -2.45, "tensor": [[-2.54, -0.06, -0.14], [-0.04, -2.21, -0.13], [-0.06, -0.1, -2.6]]}]}, "structure": {"cell": {"a": 8.909, "b": 10.938, "c": 5.533}, "sites": [["Y", "4a", 0, 0.1028, 0], ["Y", "8b", 0.1998, 0.3874, 0.053], ["Sc", "4a", 0, 0.3388, 0.57], ["O", "4a", 0, 0.2775, 0.2254], ["O", "4a", 0, 0.4825, 0.8346], ["O", "8b", 0.1557, 0.2477, 0.7494], ["O", "8b", 0.1608, 0.0147, 0.2743]], "relaxed_in": "r²SCAN", "starting_structure": "a calculated one from the Alexandria database"}, "ground_state": {"method": "r²SCAN", "program": "dft", "energy_above_hull_meV_per_atom": 66, "magnetic_order": "none"}, "notes_on_the_results": {"notes": ["The field's k-mesh was a little too coarse. So HSE06's response is corrected by two thirds of the change that r²SCAN shows from that mesh to a converged one, since HSE06's electronic permittivity changed by about that share in our tests. Uncorrected, the mean electronic permittivity is 3.76.", "The remaining notes are on the crystal's structure and ground state.", "The crystal lies 66 meV per atom above another structure of this formula, one built by analogy with a form of Ho₃ScO₆, in space group R-3."]}, "run_times": {"this_property": ["HSE06 single point (20 atoms, 8 k-points): 13 s on 16 vCPUs (AMD EPYC).", "HSE06 DFPT permittivity and Born charges with their ground state (20 atoms, 8 k-points): 5.7 min on 16 vCPUs (AMD EPYC).", "r²SCAN DFPT permittivity and Born charges with their ground state (20 atoms, 8 k-points): 1.8 min on 4 vCPUs (AMD EPYC).", "r²SCAN DFPT permittivity and Born charges with their ground state (20 atoms, 36 k-points, further k-points of its own for the field's response): 12 s on 16 vCPUs (AMD EPYC).", "Together these used 1.8 vCPU-hours."]}}